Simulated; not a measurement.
{"material": "AlN with Lu on 8.33% of the cation sites, stress-free", "series": ["AlN with 4 X on cation sites, in a cell of 48 formula units, stress-free: the element X changes", "AlN with n Lu on cation sites, in a cell of 48 formula units, stress-free: the number n changes", "Wurtzites with 4 Lu on cation sites, in a cell of 48 formula units, stress-free: the host changes"], "method": "Plane-wave PAW DFT in our DFT code, with static nuclei, in a neutral periodic cell of 48 formula units, Al44Lu4N48. Structures were searched with the learned potential PET-MAD, which also proposed the steps, and relaxed on r²SCAN+rVV10's forces at the k-point (¼, ¼, ¼). Values in r²SCAN, PBEsol and LDA are each relaxed again in that functional, on its own lattice, and HSE06's are single points on the r²SCAN+rVV10 structures. Energies, gaps and charges are taken on four k-points that include Γ, after a search for lower electronic states, which also tries spin in the main method, and in the others if the gap is narrow. A gap is between the last filled and the first empty level there, a defect's included. The smooth cutoff is centred at 570 eV, or 510 eV in HSE06. The cell's size and c/a are free, and it keeps its hexagonal shape. The cations are in one fixed quasi-random arrangement. Coordinations are Hoppe's effective ones, with their weighted bond lengths. The dopants' and vacancies' sites aren't searched again in the reversed state, so it can differ in energy. Uniform reversal is a climbing elastic band on which the columns of atoms along c are held in step. The atoms are otherwise free. A barrier is its top over the starting state. That top wasn't tested for a second unstable direction, so a lower way may lie beside it. The polarisation is half the charge that a reversal moves along c, by Berry phases. Those phases, and the images' and the reversed state's energies, are at (¼, ¼, ¼). The steepest slope is the field along c at which the band's own path would run downhill throughout. Nothing is relaxed in a field, so it only estimates the intrinsic coercive field. Real films switch by nuclei and moving walls, at lower fields. The free path holds no atoms, and its barrier depends on the cell's size. It was searched with PET-MAD, on which its way between the saddles rests. The other methods have only the saddle that is highest in the main one.", "known_errors": ["The checks against measurements give mean differences, for r²SCAN+rVV10 unless another method is named. Our marks were set beforehand. A value's is in brackets, and changes between compositions or stresses have to be within 50% of their size, with 80% going the right way.", "The polarisation, against the remanent one of AlScN, AlBN, AlYN, AlGdN, GaScN and ZnMgO films: 7% off on 15 values (mark 10%); the changes are 37% off; 6 of 6 go the right way. This met our marks.", "The steepest slope of a uniform reversal's energy against its polarisation, in stress-free cells, against alloy films' coercive fields: 4.0 times as large on 9 values (mark 50%). This missed our marks. In clamped AlScN it's 6 times. Films switch by nuclei and moving walls.", "That slope's relative changes, against those of coercive fields: the changes are 39% off; 12 of 14 go the right way. This met our marks.", "Barriers have no measured values. Other dopants weren't checked, nor the effects of vacancies.", "VASP's r²SCAN+rVV10 differs by 1% on 6 barriers (of 228 meV per formula unit on average).", "In undoped crystals, on 24 barriers (of 409 meV per formula unit on average), the differences from the RPA are 3% for r²SCAN+rVV10, 4% for r²SCAN, 8% for PBEsol, 4% for LDA and 2% for HSE06.", "The free path is searched twice, the second time harder, and the lower sound one is kept. ", "Our DFT code warns that the Berry phases' mesh is coarse, but 2×2×4 k-points changed 7 polarisations by 0.2% at most.", "Another quasi-random arrangement of the dopants changed 12 uniform barriers by 4% on average, and 19 meV per formula unit at most."], "starting_state": {"r²SCAN+rVV10": {"a_A": 3.156, "c_A": 5.009, "c_over_a": 1.587, "mean_u": 0.3841, "least_and_most_buckling_of_a_column_A": [0.44, 0.63], "volume_per_cation_site_A3": 21.61, "by_element": {"Al": {"coordination": 4.0, "bond_A": 1.897, "bader_charge_e": 2.5}, "Lu": {"coordination": 4.0, "bond_A": 2.137, "bader_charge_e": 1.93}, "N": {"coordination": 3.9, "bond_A": 1.905, "bader_charge_e": -2.45}}}, "gap_eV": {"r²SCAN+rVV10": 4.41, "HSE06": 5.18}}, "uniform_reversal": {"by the layered hexagonal structure": {"motion": "Each buckled layer flattens, and buckles the other way.", "barrier_meV_per_formula_unit": {"r²SCAN+rVV10": 204.8, "r²SCAN": 214.0, "PBEsol": 170.0, "LDA": 168.4, "HSE06": 203.7}, "polarisation_uC_per_cm2": {"r²SCAN+rVV10": 128.2, "r²SCAN": 128.0, "PBEsol": 127.1, "LDA": 129.1}, "steepest_slope_as_a_field_there_and_back_MV_per_cm": {"r²SCAN+rVV10": [27.8, 27.8], "r²SCAN": [28.9, 28.5], "PBEsol": [23.4, 23.4], "LDA": [24.1, 24.1]}, "reversed_state's_energy_meV_per_formula_unit": {"r²SCAN+rVV10": 0.3, "r²SCAN": 0.3, "PBEsol": 0.2, "LDA": 0.2}, "r²SCAN+rVV10": {"anions'_mean_travel_against_the_cations_A": 1.161, "effective_charge_of_an_anion_over_that_travel_e": -2.98, "images": {"charge_switched_uC_per_cm2": [0.0, 8.1, 20.4, 38.8, 64.9, 98.9, 127.3, 156.9, 191.2, 217.4, 235.8, 248.2, 256.3], "energy_meV_per_formula_unit": [0.0, 14.9, 59.1, 123.4, 182.6, 204.8, 201.5, 204.6, 183.0, 124.2, 59.8, 15.2, 0.3], "largest_force_left_eV_per_A": 0.04}}, "top": {"r²SCAN+rVV10": {"a_A": 3.321, "c_A": 4.289, "c_over_a": 1.291, "mean_u": 0.4754, "least_and_most_buckling_of_a_column_A": [0.08, 0.12], "volume_per_cation_site_A3": 20.48, "by_element": {"Al": {"coordination": 4.3, "bond_A": 1.939, "bader_charge_e": 2.52}, "Lu": {"coordination": 4.8, "bond_A": 2.16, "bader_charge_e": 1.93}, "N": {"coordination": 4.3, "bond_A": 1.949, "bader_charge_e": -2.47}}}, "gap_eV": {"r²SCAN+rVV10": 3.45, "HSE06": 4.18}}}}, "lowest_free_path_found": {"search": "PET-MAD relaxed 10 paths, towards 1 reversed state. The one that was kept, by its r²SCAN+rVV10 top, began as the route by the layered hexagonal structure, taken by single columns. It has 21 high summits in PET-MAD, of which r²SCAN+rVV10 refined 1.", "barrier_meV_per_formula_unit": {"r²SCAN+rVV10": 77.2, "r²SCAN": 74.0, "PBEsol": 75.3, "LDA": 78.4, "HSE06": 72.7}, "r²SCAN+rVV10": {"barrier_eV_per_cell": 3.71, "barrier_over_the_lowest_uniform_one": 0.38, "columns_at_the_top": {"under a fifth of the way": 13, "on their way": 1, "over four fifths of the way": 10}}, "top": {"r²SCAN+rVV10": {"a_A": 3.171, "c_A": 5.045, "c_over_a": 1.591, "mean_u": 0.4866, "least_and_most_buckling_of_a_column_A": [-0.64, 0.64], "volume_per_cation_site_A3": 21.96, "by_element": {"Al": {"coordination": 3.9, "bond_A": 1.892, "bader_charge_e": 2.5}, "Lu": {"coordination": 4.0, "bond_A": 2.152, "bader_charge_e": 1.95}, "N": {"coordination": 3.8, "bond_A": 1.899, "bader_charge_e": -2.45}}}, "gap_eV": {"r²SCAN+rVV10": 3.96, "HSE06": 4.68}}}, "changes": {"from": "AlN, stress-free", "the barrier to uniform reversal by the layered hexagonal structure, in meV per formula unit": {"r²SCAN+rVV10": -21.4, "r²SCAN": -20.8, "PBEsol": -24.5, "LDA": -25.7, "HSE06": -19.9, "methods_agree_on_the_sign": "yes"}, "the barrier on the lowest free path found, in meV per formula unit": {"r²SCAN+rVV10": -17.8, "r²SCAN": -17.4, "PBEsol": -17.2, "LDA": -17.6, "HSE06": -19.3, "methods_agree_on_the_sign": "yes"}, "the polarisation that reverses by the layered hexagonal structure, in μC/cm²": {"r²SCAN+rVV10": -6.8, "r²SCAN": -6.7, "PBEsol": -6.7, "LDA": -6.9, "methods_agree_on_the_sign": "yes"}}, "r²SCAN+rVV10_structure_at_the_top_by_the_layered_hexagonal_structure": {"cell_A": [[9.963, 0.0, 0.0], [0.0, 11.504, 0.0], [0.0, 0.0, 8.577]], "fractional_positions": {"Al": "0.9979 0.0030 0.9759; 0.1638 0.2500 0.9761; 0.0010 0.1665 0.2277; 0.1593 0.4152 0.2181; 0.9951 0.0009 0.4790; 0.1618 0.2519 0.4782; 0.9996 0.1671 0.7268; 0.1602 0.4172 0.7357; 0.9972 0.5009 0.9768; 0.1622 0.7501 0.9759; 0.0027 0.6664 0.2276; 0.1592 0.9154 0.2186; 0.9943 0.4986 0.4778; 0.1599 0.7528 0.4791; 0.0001 0.6650 0.7272; 0.1608 0.9165 0.7362; 0.3315 0.9999 0.9789; 0.5021 0.2435 0.9843; 0.3296 0.1700 0.2201; 0.5054 0.4099 0.2241; 0.5049 0.2442 0.4705; 0.3309 0.1654 0.7348; 0.3295 0.5028 0.9813; 0.4978 0.7530 0.9689; 0.3288 0.6756 0.2195; 0.5019 0.9197 0.2200; 0.5021 0.7538 0.4867; 0.3278 0.6734 0.7343; 0.5032 0.9190 0.7346; 0.6701 0.9994 0.9761; 0.8348 0.2480 0.9780; 0.6705 0.1631 0.2255; 0.8369 0.4108 0.2258; 0.6732 0.9984 0.4785; 0.8337 0.2481 0.4764; 0.6702 0.1611 0.7290; 0.8391 0.4136 0.7293; 0.6733 0.4969 0.9761; 0.8392 0.7530 0.9725; 0.8378 0.9202 0.2258; 0.6758 0.4970 0.4798; 0.8380 0.7530 0.4830; 0.6722 0.6689 0.7298; 0.8358 0.9176 0.7292", "Lu": "0.3308 0.9991 0.4737; 0.5016 0.4120 0.7292; 0.3287 0.5037 0.4682; 0.6675 0.6682 0.2245", "N": "0.9988 0.0046 0.2110; 0.1632 0.2499 0.2096; 0.0000 0.1651 0.4679; 0.1465 0.4103 0.4581; 0.9996 0.0019 0.7184; 0.1665 0.2515 0.7194; 0.9993 0.1674 0.9614; 0.1630 0.4166 0.9704; 0.9960 0.5019 0.2116; 0.1625 0.7499 0.2103; 0.9994 0.6635 0.4686; 0.1452 0.9106 0.4594; 0.9991 0.4993 0.7176; 0.1624 0.7532 0.7190; 0.9995 0.6651 0.9611; 0.1624 0.9167 0.9695; 0.3308 0.0012 0.2051; 0.5017 0.2429 0.2143; 0.3304 0.1841 0.4602; 0.5176 0.4085 0.4544; 0.3292 0.9980 0.7289; 0.5015 0.2282 0.7133; 0.3316 0.1682 0.9685; 0.5003 0.4132 0.9784; 0.3319 0.5027 0.2059; 0.4852 0.7602 0.2061; 0.3317 0.6892 0.4636; 0.5188 0.9121 0.4641; 0.3163 0.5090 0.7260; 0.4993 0.7516 0.7233; 0.3304 0.6702 0.9652; 0.5018 0.9202 0.9641; 0.6700 0.9984 0.2109; 0.8361 0.2466 0.2157; 0.6707 0.1622 0.4621; 0.8353 0.4131 0.4646; 0.6706 0.9977 0.7185; 0.8326 0.2483 0.7137; 0.6699 0.1653 0.9671; 0.8368 0.4122 0.9647; 0.6720 0.4843 0.2099; 0.8518 0.7598 0.2132; 0.6681 0.6662 0.4791; 0.8348 0.9174 0.4663; 0.6853 0.5053 0.7186; 0.8378 0.7533 0.7161; 0.6695 0.6677 0.9558; 0.8352 0.9176 0.9633"}}, "run_times": ["one route's r²SCAN+rVV10 relaxations and elastic bands in our DFT code, with starts and steps from PET-MAD (96 atoms): 735 s on 4 vCPUs (AMD EPYC).", "a search for paths with PET-MAD, and its r²SCAN+rVV10 saddles in our DFT code (96 atoms): 2,187 s on 8 vCPUs (AMD EPYC).", "a search for paths with PET-MAD, and its r²SCAN+rVV10 saddles in our DFT code (96 atoms): 4,503 s on 16 vCPUs (AMD EPYC).", "r²SCAN+rVV10 single points in our DFT code, with a search for lower electronic states and Bader charges (96 atoms): 281 s on 16 vCPUs (AMD EPYC).", "the phases, bands and saddle relaxed again in r²SCAN, in our DFT code, with steps from PET-MAD (96 atoms): 355 s on 8 vCPUs (AMD EPYC).", "r²SCAN single points in our DFT code, with a search for lower electronic states (96 atoms): 57 s on 16 vCPUs (AMD EPYC).", "the phases, bands and saddle relaxed again in PBEsol, in our DFT code, with steps from PET-MAD (96 atoms): 309 s on 8 vCPUs (AMD EPYC).", "PBEsol single points in our DFT code, with a search for lower electronic states (96 atoms): 38 s on 16 vCPUs (AMD EPYC).", "the phases, bands and saddle relaxed again in LDA, in our DFT code, with steps from PET-MAD (96 atoms): 291 s on 8 vCPUs (AMD EPYC).", "LDA single points in our DFT code, with a search for lower electronic states (96 atoms): 37 s on 16 vCPUs (AMD EPYC).", "HSE06 single points in our DFT code, with a search for lower electronic states (96 atoms): 39 s on one H200.", "r²SCAN+rVV10 single points in our DFT code, with a search for lower electronic states and Berry phases (96 atoms): 115 s on 8 vCPUs (AMD EPYC).", "r²SCAN single points in our DFT code, with a search for lower electronic states and Berry phases (96 atoms): 71 s on 16 vCPUs (AMD EPYC).", "PBEsol single points in our DFT code, with a search for lower electronic states and Berry phases (96 atoms): 58 s on 16 vCPUs (AMD EPYC).", "LDA single points in our DFT code, with a search for lower electronic states and Berry phases (96 atoms): 50 s on 16 vCPUs (AMD EPYC)."]}